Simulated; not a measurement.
{"title": "Selective deposition: RuO₄ [ruthenium tetroxide] on a layer of the inhibitor tBuCOOH [pivalic acid] on amorphous Si₃N₄ with 4.3 NH₂ and 4.3 NH per nm²", "layer": {"each_molecule_binds_by": "tBuCOOH + NH₂* → C₅H₉O₂* + NH₃", "molecules_in_the_full_cell": 4, "molecules_per_nm2": 3.4, "note": "The layer is taken as given here, whether or not it would form and last at a process's temperature."}, "notation": "A star marks what is bound to the surface, and an inhibitor's group is written as its formula in square brackets.", "series": [{"series": "Selective deposition: RuO₄ [ruthenium tetroxide] on a layer of tBuCOOH [pivalic acid] on each surface", "what_changes": "the surface"}, {"series": "Selective deposition: each precursor on a layer of tBuCOOH [pivalic acid] on amorphous Si₃N₄ with 4.3 NH₂ and 4.3 NH per nm²", "what_changes": "the precursor"}, {"series": "Selective deposition: RuO₄ [ruthenium tetroxide] on a layer of each inhibitor on amorphous Si₃N₄ with 4.3 NH₂ and 4.3 NH per nm²", "what_changes": "the inhibitor"}], "method": {"slab": "The slab was cut from a glass that learned NEP potentials quenched from the melt, and that r²SCAN+rVV10 relaxed to zero stress. Its lower part is held, and the cut bonds there are capped with H. The learned PET-MAD-S 1.6 annealed both the glass and the slab's top, and r²SCAN+rVV10 then chose among several forms. Learned potentials proposed the layer's packing. For this record DFT relaxed all but the 39 held atoms of the slab's 157 (Si₃₁C₂₀H₅₆N₄₂O₈), in a periodic cell of 10.73 by 10.87 Å at 87° (1.16 nm²) that is 27.5 Å high. Those atoms and that height are the full layer's.", "dft": "Plane-wave PAW DFT, with a cutoff of 540 eV (around which the plane waves fade out), the Γ point alone, Gaussian smearing of 0.01 eV and a dipole correction. Each gas is one molecule in a box, at the same cutoff. Structures were converged on r²SCAN+rVV10's own forces, to 0.05 eV/Å, or at worst 0.1, unless a doubt says otherwise, by our optimiser, in which a learned potential only chooses the next point. Each energy is then a single point with a search for lower electronic states, magnetic ones included. The values in HSE06-D3(BJ), optB88-vdW and rev-vdW-DF2 are such single points on r²SCAN+rVV10's structures, and not those methods' own minima or saddles.", "search": "The structures were proposed by the potential PET-MAD (PET-MAD-S 1.6, learned from r²SCAN without spin), with D3(BJ) added. For binding, the whole precursor was dropped on the layer from up to 32 starts, and the lowest were briefly annealed with the layer. A reaction's own start counts as bound too, unless the potential's way in to it has a hump that would hinder it. A lower start behind such a hump is noted, or listed as a reaction if it binds by over 1.8 eV. Each search's energies count from the lowest, in DFT, of a few forms of the layer alone, among them any lower one that it had itself made. These reactions were searched, unless a note says otherwise: the sort that is fastest on the clean face and up to two others, at the roomiest places that the layer leaves, and the likeliest of a few sorts of attack on the inhibitor. For each, the precursor was lowered into the layer from up to 32 starts, held with its bonds half made, and annealed. The lowest structures were climbed to saddles, or scanned along those bonds. Where the top was low, the precursor was also drawn back out by stages, to look for a higher point on its way in. DFT then converged the best path's top and its products, but didn't follow the path between them. A saddle has a negative curvature in DFT along the reacting bonds, and may have soft unstable motions besides. Where none was reached, the top is a structure that springs held, without the springs' energy, which can lie above or below the true saddle. Where the way in has a top too, the values are for the one whose free energy at 500 K is estimated to be higher, and each rate takes whichever is higher by its own method and temperature. A second learned potential also annealed some of the best structures, and its structure is used where DFT found that clearly lower. A lower pose or path, or another reaction altogether, may exist.", "states": "All of these are r²SCAN+rVV10's, unless a key names another method. An atom's number is its place in the cell, and a bonded neighbour is any atom within about 1.3 times the sum of the covalent radii, which at a saddle can be a mere contact. Energies count from the surface before the step, with any arriving gas far away. A slab's gap and edges are those of the whole thin slab at its k-points, surface states and underside included, so they aren't the material's own. The dipole is the whole cell's, and is positive where its positive end is on top. The room above a site is the mean distance to the inhibitors' nearest heavy atom from points 1.5, 3 and 4.5 Å above it, each counted up to 6 Å. Positions are those of the precursor and the atoms that hold it, with the vacuum along +z.", "rates": "Rates are by transition-state theory, from each named method's energies on r²SCAN+rVV10's structures, with a value for each temperature. The spread is the range of the methods' logarithms. rev-vdW-DF2 and optB88-vdW are close kin, so their agreement shows little. Gases are ideal, with their translation, rigid rotation, symmetry number and spin. Calculated vibrations are r²SCAN+rVV10's harmonic ones, of the whole molecule and of the surface's light atoms that it engages. A small imaginary one counts as real, and any under 50 cm⁻¹ is raised to that. Estimated vibrations come from a rule of ours, which turns a gas's rigid motions into soft vibrations and is fitted to calculated ones, so their prefactors are only typical ones. On 919 calculated states, most of them outside that fit, it misses the free energy's thermal part by 12% on average (about 13-fold in a rate at 280 °C), and by far more with bulky ligands, so it's shifted to match a like calculated state where there is one. Every site is taken to cover 0.2 nm², to match the calculated one, to ignore its neighbours and to trap each molecule that strikes it while it's empty. Desorption follows from that by detailed balance. “At once” marks a constant over kT/h, about 10¹³ s⁻¹, where this theory fails and no spread is given. A reaction's rate is how fast an unreacted site is converted for good, if that were its only reaction. A product can fall back until its by-product leaves, or until a further step uses it up, which is assumed to take a second. Only the time that a site spends unreacted is counted, so a rate can exceed that step's. The rate includes the wait for a molecule, so it can't exceed the collisions, and methods that all reach that limit may still differ on the barrier. Tunnelling, other conformers and a weakly bound molecule's free gliding are left out, so the spread isn't the whole error. These are single steps on an ideal face, and not rates of growth."}, "known_errors": ["This method's transition states missed our check against measurements: r²SCAN+rVV10 put 18 of 19, mostly of small molecules on silicon and metals, lower against the gas than experiments do, and was off by 0.38 eV on average (76% of their mean size, or 3.7 decades in a rate at 250 °C), and rev-vdW-DF2 by 0.30 eV (59%). A second check judged r²SCAN+rVV10's mean errors by pass marks that we fixed beforehand. Its measurements are mostly of small molecules, and its desorptions mostly of weakly bound ones, near 200 K. The 55 free-energy barriers to desorption from metals were 22% off, mostly too high, which passes, but is no better than guessing one value for all (rev-vdW-DF2 was 30% off, mostly too low, and misses). Without Au and Ag r²SCAN+rVV10's error is 32%, which would miss. The 31 on bare oxides and graphite were 18% off, which passes (rev-vdW-DF2 was 29% off, and misses). The 20 prefactors of desorption were 1.5 decades off, mostly too high, which only just passes, but is no better than guessing one value for all. The 16 free-energy barriers to a first reaction on metals were 26% off, mostly too low, which misses (rev-vdW-DF2 was 26% off, mostly too low, and misses). The 14 free-energy barriers to a layer's decomposition on metals were 51% off, mostly too high, which misses, and is no better than guessing one value for all (rev-vdW-DF2 was 50% off, and misses). The worst was four times too high, in a perfect layer that left its fragments no free site, and 3 more layers gave no value. The 10 chances that a precursor reacts at a collision were 4.2 decades off, too high in 8, which misses, and is no better than guessing one value for all (rev-vdW-DF2 was 4.0 decades off, too high in 8, and misses). About half of those references are our estimates from the dose that saturates a face, whereas the calculation is for its best site. The 12 chances that H₂ or CH₄ reacts at a collision with a metal were 1.6 decades off, too high in 12, which passes (rev-vdW-DF2 was 1.0 decades off, too high in 10, and passes). The 43 full layers' densities were 27% off, which misses. On metals the outcome was right for 42 of 43 molecules that react on heating, and 18 of 27 that leave whole, which misses. Another 5 of its slowest cases hadn't ended. No rate was checked for a precursor of Mo, Ru or Hf, on a native oxide, or for any precursor on a layer.", "The layer is one packing in a small periodic cell, on an ideal slab, and a missing molecule repeats in every cell. A real layer has a range of gaps, and boundaries and dirt, and can spread aside to make room. A co-reactant can also change it, as by hydrolysing a silane's remaining ligands. So these numbers don't say whether a real film grows. No barrier in a layer has been checked against a measurement.", "Forty cases on layers were searched again, from another seed and with twice the effort. In r²SCAN+rVV10, 76 bound states moved by 0.06 eV on average (5% of the binding), and three were lower by 0.2 to 0.9 eV. 126 reactions' tops moved by 0.15 eV (13% of their mean distance from the gas's level): 12 were lower by 0.2 to 1.3 eV, and 14 higher by 0.2 to 1.0. So the fastest rate at 250 °C moved over a hundredfold on 17 of 75 faces. Both searches share their potentials and their rules for sites, and can miss the same path.", "Outside the rates, energies are electronic ones, extrapolated to no smearing, with no zero-point, thermal or entropy terms and no spin–orbit coupling. They hold for this slab and coverage, and the slab's size wasn't varied for this case.", "These are calculated steps on ideal slabs, and no forecast of whether or where a film grows, even where the methods agree. A rule that we built on such steps called 22 of 50 published cases of selective deposition rightly (44%), where always saying “no selectivity” gets 25.", "The Si₃N₄ slab isn't in its lowest form. The values here count from the slab as it was prepared, unless they say otherwise."], "doubts": ["This is one patch of 1.2 nm² of one glass, whose sites differ from each other and from other patches'. Its top has tetrahedra that share an edge, which may be unusually reactive."], "on_the_full_layer": {"the_layer_alone": {"room_above_the_roomiest_site_Å": 2.3, "gap_eV": {"r²SCAN+rVV10": 4.0, "HSE06-D3(BJ)": 4.98}, "band_edges_from_the_vacuum_eV": {"r²SCAN+rVV10": {"highest_filled": -5.04, "lowest_empty": -1.04}, "HSE06-D3(BJ)": {"highest_filled": -5.66, "lowest_empty": -0.69}}, "dipole_e_Å": 0.15}, "binding": {"doubts": ["Some of these results are doubtful; see the notes after them."], "value": {"quantity": "adsorption energy of the whole precursor, which is negative where it binds", "eV": {"r²SCAN+rVV10": -0.35, "HSE06-D3(BJ)": -0.3, "optB88-vdW": -0.43, "rev-vdW-DF2": -0.3}, "agreement": "The slab's 4 methods with dispersion agree on the sign, and span 0.13 eV, or 37% of r²SCAN+rVV10's value."}, "held_by": "no bond or hydrogen bond, going by distances", "shortest_distances_Å": {"its Ru to an inhibitor's H": 3.11}, "height_of_its_Ru_above_the_undisturbed_layer's_highest_heavy_atom_Å": 1.7, "bader_charge_of_the_bound_molecule_e": -0.13, "notes": ["HSE06-D3(BJ)'s values are less sure, since the program warned of the bound precursor (gap may close)."], "notes_on_the_results": {"doubts": ["r²SCAN+rVV10 gives the bound precursor a fractional moment (0.22), as when it spreads a charge too widely."]}}, "reactions": [{"sort": "a reaction in which the face's Si–N bond parts", "equation": "RuO₄ → RuO₄*, with new covalent bonds"}, {"sort": "an attack at a C–H bond of the inhibitor's, whose carbon is bonded to C", "equation": "[C₅H₈O₂]H* + RuO₄ → [C₅H₈O₂]ORuO₂(OH)*"}], "not_searched": ["The clean face's reaction N–H* + RuO₄ → N–RuO₃(OH)* wasn't searched here."], "rates": {"celsius": [150, 250, 350], "gas_pressure_Pa": 10, "log10_collisions_with_a_site_per_second": [4.3, 4.3, 4.2], "the_whole_molecule": {"vibrations": "estimated", "entropy_of_adsorption_J_per_mol_K_at_250_C_and_1_bar": -141, "desorption": {"log10_rate_constant_per_second": {"r²SCAN+rVV10": [12.6, "at once", "at once"], "rev-vdW-DF2": ["at once", "at once", "at once"], "optB88-vdW": [11.6, 12.4, 12.9], "HSE06-D3(BJ)": ["at once", "at once", "at once"]}}, "log10_share_of_sites_taken_if_it_did_not_react": {"r²SCAN+rVV10": [-8.3, -8.9, -9.3], "rev-vdW-DF2": [-8.9, -9.4, -9.7], "optB88-vdW": [-7.3, -8.1, -8.6], "HSE06-D3(BJ)": [-8.9, -9.4, -9.7], "spread": [1.6, 1.3, 1.1]}}, "reactions": [{"equation": "RuO₄ → RuO₄*, with new covalent bonds"}, {"equation": "[C₅H₈O₂]H* + RuO₄ → [C₅H₈O₂]ORuO₂(OH)*, where the inhibitor's group is in square brackets", "vibrations": "calculated and estimated", "over_its_transition_state_from_the_bound_molecule": {"log10_prefactor_per_second_at_250_C": 12.1, "arrhenius_activation_energy_eV_at_250_C": {"r²SCAN+rVV10": 1.16, "rev-vdW-DF2": 1.14, "optB88-vdW": 1.2, "HSE06-D3(BJ)": 1.01}, "log10_rate_constant_per_second": {"r²SCAN+rVV10": [-1.7, 1.0, 2.8], "rev-vdW-DF2": [-1.5, 1.1, 2.9], "optB88-vdW": [-2.1, 0.6, 2.5], "HSE06-D3(BJ)": [0.2, 2.4, 4.0], "spread": [2.3, 1.8, 1.5]}}, "log10_reverse_rate_constant_per_second": {"r²SCAN+rVV10": [-10.3, -5.8, -2.8], "rev-vdW-DF2": [-6.5, -2.8, -0.2], "optB88-vdW": [-7.3, -3.4, -0.7], "HSE06-D3(BJ)": [-17.5, -11.6, -7.6], "spread": [11.0, 8.8, 7.4]}, "log10_chance_that_a_colliding_molecule_reacts_before_it_leaves": {"r²SCAN+rVV10": [-14.2, -12.1, -10.7], "rev-vdW-DF2": [-14.7, -12.5, -11.2], "optB88-vdW": [-13.8, -11.8, -10.5], "HSE06-D3(BJ)": [-13.0, -11.2, -9.9], "spread": [1.7, 1.3, 1.3]}, "log10_rate_per_site_per_second_if_it_were_the_only_reaction": {"r²SCAN+rVV10": [-9.9, -7.9, -6.5], "rev-vdW-DF2": [-10.4, -8.2, -7.0], "optB88-vdW": [-9.5, -7.5, -6.2], "HSE06-D3(BJ)": [-8.7, -6.9, -5.7], "spread": [1.7, 1.3, 1.3]}}]}}, "on_the_layer_with_one_molecule_missing": {"the_layer_alone": {"room_above_the_roomiest_site_Å": 3.7, "gap_eV": {"r²SCAN+rVV10": 3.99, "HSE06-D3(BJ)": 4.85}, "band_edges_from_the_vacuum_eV": {"r²SCAN+rVV10": {"highest_filled": -4.87, "lowest_empty": -0.88}, "HSE06-D3(BJ)": {"highest_filled": -5.49, "lowest_empty": -0.64}}, "dipole_e_Å": 0.28}, "binding": {"value": {"quantity": "adsorption energy of the whole precursor, which is negative where it binds", "eV": {"r²SCAN+rVV10": -0.75, "HSE06-D3(BJ)": -0.68, "optB88-vdW": -0.82, "rev-vdW-DF2": -0.59}, "agreement": "The slab's 4 methods with dispersion agree on the sign, and span 0.23 eV, or 31% of r²SCAN+rVV10's value."}, "held_by": "no bond or hydrogen bond, going by distances", "shortest_distances_Å": {"its Ru to an inhibitor's O": 3.01}, "height_of_its_Ru_above_the_undisturbed_layer's_highest_heavy_atom_Å": -1.7, "bader_charge_of_the_bound_molecule_e": -0.18}, "reactions": [{"sort": "a reaction in which the face's Si–N bond parts", "equation": "RuO₄ → RuO₄*, with new covalent bonds"}, {"sort": "an attack at a C–H bond of the inhibitor's, whose carbon is bonded to C", "equation": "[C₅H₈O₂]H* + RuO₄ → [C₅H₈O₂]ORuO₂(OH)*", "outcome": "DFT converged a saddle. On the way in between the inhibitors, the potential found no hump that lay above both its own top of the reaction and a level 1.1 eV under the gas.", "doubts": ["Some of these results are doubtful; see the notes after them."], "values": [{"quantity": "energy of the saddle, from the layer and the gas apart", "eV": {"r²SCAN+rVV10": 0.54, "HSE06-D3(BJ)": 0.5, "optB88-vdW": 0.47, "rev-vdW-DF2": 0.66}, "agreement": "The slab's 4 methods with dispersion agree on the sign, and span 0.19 eV, or 35% of r²SCAN+rVV10's value."}, {"quantity": "barrier, from the bound precursor to the saddle", "eV": {"r²SCAN+rVV10": 1.29, "HSE06-D3(BJ)": 1.18, "optB88-vdW": 1.3, "rev-vdW-DF2": 1.25}, "agreement": "The slab's 4 methods with dispersion span 0.12 eV, or 9% of r²SCAN+rVV10's value."}, {"quantity": "reaction energy with all the products on the surface, from the layer and the gas apart", "eV": {"r²SCAN+rVV10": -1.39, "HSE06-D3(BJ)": -2.09, "optB88-vdW": -1.16, "rev-vdW-DF2": -0.96}, "agreement": "The slab's 4 methods with dispersion agree on the sign, and span 1.13 eV, or 81% of r²SCAN+rVV10's value."}], "states": [{"state": "the reaction's top", "energy_eV": 0.54, "lengths_Å": {"H122–O146": 1.13, "C113–O147": 2.36, "C113–H122": 1.45}, "height_of_its_Ru_above_the_undisturbed_layer's_highest_heavy_atom_Å": -2.0, "bonded_neighbours_Å": {"C113": "H120 1.08, H121 1.10, C114 1.50", "H122": "O146 1.13", "O146": "H122 1.13, Ru145 1.79", "O147": "Ru145 1.74"}, "bader_charges_e": {"C113": -0.1, "H122": 0.42, "O146": -0.81, "O147": -0.67}, "gap_eV": {"r²SCAN+rVV10": 0.25, "HSE06-D3(BJ)": 1.04}, "dipole_e_Å": 0.25}, {"state": "the products on the surface", "energy_eV": -1.39, "lengths_Å": {"H122–O146": 0.97, "C113–O147": 1.41, "C113–H122": 2.44}, "height_of_its_Ru_above_the_undisturbed_layer's_highest_heavy_atom_Å": -1.9, "bonded_neighbours_Å": {"C113": "H120 1.10, H121 1.10, O147 1.41, C114 1.55", "H122": "O146 0.97", "O146": "H122 0.97, Ru145 1.89", "O147": "C113 1.41, Ru145 1.91"}, "bader_charges_e": {"C113": 0.56, "H122": 0.55, "O146": -0.99, "O147": -0.99}, "gap_eV": {"r²SCAN+rVV10": 0.63, "HSE06-D3(BJ)": 1.47}, "dipole_e_Å": 0.3}], "positions_Å": {"the reaction's top": "C113 7.39 8.18 17.43; C114 6.87 7.29 16.33; H120 8.46 8.34 17.44; H121 6.99 7.93 18.42; H122 6.52 9.32 17.61; Ru145 6.38 11.23 16.35; O146 5.77 10.17 17.65; O147 7.69 10.11 16.10; O148 5.37 11.15 15.00; O149 6.93 12.70 16.97"}, "notes_on_the_results": {"doubts": ["Its saddle wasn't followed down to the reactants and the products."]}}], "not_searched": ["The clean face's reaction N–H* + RuO₄ → N–RuO₃(OH)* wasn't searched here."], "rates": {"celsius": [150, 250, 350], "gas_pressure_Pa": 10, "log10_collisions_with_a_site_per_second": [4.3, 4.3, 4.2], "the_whole_molecule": {"vibrations": "estimated", "entropy_of_adsorption_J_per_mol_K_at_250_C_and_1_bar": -141, "desorption": {"log10_prefactor_per_second_at_250_C": 15.4, "arrhenius_activation_energy_eV_at_250_C": {"r²SCAN+rVV10": 0.64, "rev-vdW-DF2": 0.48, "optB88-vdW": 0.71, "HSE06-D3(BJ)": 0.57}, "log10_rate_constant_per_second": {"r²SCAN+rVV10": [7.8, 9.3, 10.2], "rev-vdW-DF2": [9.7, 10.8, 11.5], "optB88-vdW": [6.9, 8.6, 9.6], "HSE06-D3(BJ)": [8.6, 9.9, 10.8], "spread": [2.8, 2.2, 1.9]}}, "log10_share_of_sites_taken_if_it_did_not_react": {"r²SCAN+rVV10": [-3.5, -5.0, -6.0], "rev-vdW-DF2": [-5.4, -6.5, -7.3], "optB88-vdW": [-2.6, -4.3, -5.4], "HSE06-D3(BJ)": [-4.3, -5.7, -6.6], "spread": [2.8, 2.2, 1.9]}}, "reactions": [{"equation": "RuO₄ → RuO₄*, with new covalent bonds"}, {"equation": "[C₅H₈O₂]H* + RuO₄ → [C₅H₈O₂]ORuO₂(OH)*, where the inhibitor's group is in square brackets", "vibrations": "calculated and estimated", "over_its_transition_state_from_the_bound_molecule": {"log10_prefactor_per_second_at_250_C": 11.7, "arrhenius_activation_energy_eV_at_250_C": {"r²SCAN+rVV10": 1.16, "rev-vdW-DF2": 1.12, "optB88-vdW": 1.17, "HSE06-D3(BJ)": 1.05}, "log10_rate_constant_per_second": {"r²SCAN+rVV10": [-2.1, 0.6, 2.4], "rev-vdW-DF2": [-1.6, 1.0, 2.7], "optB88-vdW": [-2.1, 0.5, 2.3], "HSE06-D3(BJ)": [-0.7, 1.7, 3.3], "spread": [1.4, 1.2, 1.0]}}, "log10_reverse_rate_constant_per_second": {"r²SCAN+rVV10": [-9.8, -5.4, -2.4], "rev-vdW-DF2": [-6.0, -2.4, 0.1], "optB88-vdW": [-6.2, -2.5, 0.0], "HSE06-D3(BJ)": [-17.5, -11.7, -7.7], "spread": [11.5, 9.3, 7.8]}, "log10_chance_that_a_colliding_molecule_reacts_before_it_leaves": {"r²SCAN+rVV10": [-9.9, -8.7, -7.9], "rev-vdW-DF2": [-11.2, -9.8, -9.2], "optB88-vdW": [-9.0, -8.0, -7.6], "HSE06-D3(BJ)": [-9.3, -8.3, -7.5], "spread": [2.2, 1.8, 1.7]}, "log10_rate_per_site_per_second_if_it_were_the_only_reaction": {"r²SCAN+rVV10": [-5.6, -4.4, -3.7], "rev-vdW-DF2": [-6.9, -5.5, -5.0], "optB88-vdW": [-4.7, -3.8, -3.4], "HSE06-D3(BJ)": [-5.0, -4.0, -3.3], "spread": [2.2, 1.7, 1.7]}}]}}, "run_times": ["annealing of the layer with the learned potential PET-MAD and D3(BJ), 2 runs (144 to 157 atoms): 363 to 955 s each on 16 vCPUs (AMD EPYC, Intel Xeon).", "search for the precursor's poses on the layer with the learned potential PET-MAD and D3(BJ), 2 runs (149 to 162 atoms): 672 to 981 s each on 16 vCPUs (AMD EPYC).", "search for the precursor's reaction in the layer with the learned potential PET-MAD and D3(BJ), 4 runs (149 to 162 atoms): 1,879 to 2,273 s each on 16 vCPUs (AMD EPYC).", "r²SCAN+rVV10 relaxation of a molecule in the DFT code, with the learned potential PET-MAD choosing the steps (5 atoms): 27 s on 8 vCPUs (AMD EPYC).", "r²SCAN+rVV10 single point of a molecule in the DFT code, with a search for lower electronic states (5 atoms): 35 s on 8 vCPUs (AMD EPYC).", "r²SCAN+rVV10 relaxation, with the learned potential PET-MAD choosing the steps, 15 runs (144 to 162 atoms): 21 to 196 s each on 16 vCPUs (AMD EPYC, Intel Xeon).", "anneals by molecular dynamics, and relaxations with a learned potential, and not DFT, 5 runs (149 to 162 atoms): 111 to 180 s each on one shared H100.", "r²SCAN+rVV10 single point, with a search for lower electronic states, 12 runs (144 to 162 atoms): 43 to 362 s each on 16 vCPUs (AMD EPYC, Intel Xeon).", "r²SCAN+rVV10 held relaxation, with the learned potential PET-MAD choosing the steps, 2 runs (149 to 162 atoms): 103 to 167 s each on 16 vCPUs (AMD EPYC, Intel Xeon).", "r²SCAN+rVV10 search for a saddle in the DFT code, with the learned potential PET-MAD choosing the steps, 2 runs (149 to 162 atoms): 101 to 133 s each on 16 vCPUs (AMD EPYC).", "rev-vdW-DF2 single point, with a search for lower electronic states, 4 runs (144 to 157 atoms): 30 to 88 s each on 16 vCPUs (AMD EPYC, Intel Xeon).", "optB88-vdW single point, with a search for lower electronic states, 4 runs (144 to 157 atoms): 31 to 298 s each on 16 vCPUs (AMD EPYC, Intel Xeon).", "HSE06-D3(BJ) single point, with a search for lower electronic states, 4 runs (144 to 157 atoms): 14 to 18 s each on one H100.", "rev-vdW-DF2 single point of a molecule in the DFT code, with a search for lower electronic states (5 atoms): 14 s on 8 vCPUs (AMD EPYC).", "optB88-vdW single point of a molecule in the DFT code, with a search for lower electronic states (5 atoms): 13 s on 8 vCPUs (AMD EPYC).", "HSE06-D3(BJ) single point of a molecule in the DFT code, with a search for lower electronic states (5 atoms): 16 s on 8 vCPUs (AMD EPYC).", "rev-vdW-DF2 single points on 4 structures in the DFT code, with a search for lower electronic states, 2 runs (149 to 162 atoms): 291 to 296 s each on 16 vCPUs (AMD EPYC).", "optB88-vdW single points on 4 structures in the DFT code, with a search for lower electronic states, 2 runs (149 to 162 atoms): 364 to 847 s each on 16 vCPUs (AMD EPYC, Intel Xeon).", "HSE06-D3(BJ) single points on 4 structures in the DFT code, with a search for lower electronic states, 2 runs (149 to 162 atoms): 93 to 101 s each on one H100.", "r²SCAN+rVV10 force constants by finite differences in the DFT code, 4 runs (144 to 162 atoms): 206 to 667 s each on 16 vCPUs (AMD EPYC, Intel Xeon).", "r²SCAN+rVV10 force constants by finite differences in the DFT code (5 atoms): 96 s on 8 vCPUs (AMD EPYC)."]}